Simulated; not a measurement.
{"formula": "MgTiAg2", "space_group": "Fm-3m", "property": "plasma frequency and Fermi velocity", "method": {"name": "r²SCAN", "program": "The DFT code and BoltzTraP2 26.3.1", "known_error": "In our tests on 28 metals, its plasma frequencies missed the measured ones by 13% in the median and were mostly too high, most of all in the magnets Fe and FeSn, at 1.7 and 2.6 times the measured."}, "notes": ["BoltzTraP2 interpolated the bands from 356 irreducible k-points. The sums over the Fermi surface are at 300 K, without spin–orbit coupling, averaged over magnetic domains. The plasma frequency is Drude's, unscreened. All electrons are taken to have one mean free path λ, which isn't calculated. Correlations that make electrons heavier are left out.", "These are the figures of the magnetic order that is given, and can change much with that order."], "caution": "The crystal's structure or ground state is in some doubt; see the notes after the results.", "values": {"plasma_frequency_eV": 3.45, "rms_fermi_velocity_1e5_m_per_s": 3.73, "resistivity_times_mean_free_path_1e-16_ohm_m2": 17.2}, "structure": {"cell": {"a": 6.546}, "sites": [["Mg", "4a", 0, 0, 0], ["Ti", "4b", 0.5, 0.5, 0.5], ["Ag", "8c", 0.25, 0.25, 0.25]], "relaxed_in": "r²SCAN", "starting_structure": "a calculated one from the Alexandria database"}, "ground_state": {"method": "r²SCAN", "program": "dft", "energy_above_hull_meV_per_atom": 117, "magnetic_order": "antiferromagnetic"}, "notes_on_the_results": {"notes": ["On their own k-mesh, these sums have 0.57 states per eV and atom at the Fermi level.", "The remaining notes are on the crystal's structure and ground state.", "Only some starts reach its moments, and DFT often gives such a metal moments that the real one lacks, so this one's may not be real.", "In its magnetic order, a distortion strains the crystal by up to 0.5%, which is averaged out in the structure that is given."]}, "run_times": {"this_property": ["r²SCAN single point with band energies, 5 runs (8 atoms, 640 k-points, spin-polarised): from 13 s (bands at 60 k-points) to 31 s (bands at 320 k-points) on 16 vCPUs (Intel Xeon), summing to 1.7 min.", "BoltzTraP2, band interpolation and Boltzmann transport, 3 runs (8 atoms, 12 bands): from 4 s (60 irreducible k-points) to 6 s (356 irreducible k-points) on 4 vCPUs (AMD EPYC), summing to 15 s.", "Together these used 29 vCPU-minutes."]}}